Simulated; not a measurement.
{"formula": "Cs2KMnF6", "space_group": "I4/mmm", "property": "the elastic constants, and the bulk, shear and Young's moduli, in a hybrid", "method": {"name": "small strains in a hybrid, starting from the crystal as relaxed in B3LYP", "program": "dft", "run_in": "B3LYP", "as_run": ["The DFT code strained the relaxed crystal in B3LYP. Its stresses aren't corrected for its coarse k-mesh, since we make no such correction for a magnetic insulator."], "by_quantity": ["elastic constant C₁₁, elastic constant C₁₂, elastic constant C₁₃, elastic constant C₃₃, elastic constant C₄₄, elastic constant C₆₆: B3LYP; in the listed cell's axes, as a mean over any domains of the calculated I4/mmm structure"], "in_general": "The crystal is strained slightly along each independent direction, in the hybrid that relaxed it and its own magnetic order. Each cell's atoms are relaxed on a coarse k-mesh, and r²SCAN's change of stress on a fine one corrects for that, except in a magnetic or correlated insulator, or where a strain nearly closes r²SCAN's gap. The moduli are Hill's means at 0 K. The DFT code relaxes the crystal and each strained cell's atoms, and gives the stresses. Our own scripts combine them and fit the constants."}, "notes": ["The DFT code strained the relaxed crystal in B3LYP. Its stresses aren't corrected for its coarse k-mesh, since we make no such correction for a magnetic insulator."], "values": {"bulk_modulus_in_GPa": 33, "shear_modulus_in_GPa": 16, "Young's_modulus_in_GPa": 42}, "structure": {"cell": {"a": 6.393, "c": 9.515}, "sites": [["Cs", "4d", 0, 0.5, 0.25], ["K", "2a", 0, 0, 0], ["Mn", "2b", 0, 0, 0.5], ["F", "4e", 0, 0, 0.2754], ["F", "8h", 0.2922, 0.2922, 0]], "relaxed_in": "B3LYP", "starting_structure": "a calculated one from the Materials Project"}, "notes_on_the_results": {"notes": ["Elastic constants in GPa (atoms relaxed under strains of about 1%, x along a and y in the plane of a and b): C₁₁ = 53.3, C₁₂ = 26.0, C₁₃ = 18.9, C₃₃ = 58.6, C₄₄ = 14.8, C₆₆ = 19.9.", "A polycrystal, by Hill's mean: bulk modulus 32.5 GPa, shear modulus 16.4 GPa, Young's modulus 42.2 GPa, Poisson's ratio 0.28."]}, "run_times": {"this_calculation": ["B3LYP relaxation in a fixed cell for the elastic constants, 5 runs (20 atoms, 18 k-points, spin-polarised): from 42 s to 63 s (both of those: 4 steps) on 16 vCPUs, summing to 4.2 min."]}}